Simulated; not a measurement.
{"formula": "LaPd2Zn5", "space_group": "Immm", "property": "electric field gradients and quadrupole couplings", "method": {"name": "r²SCAN", "program": "our DFT code", "known_error": "In our tests on 74 crystals, 83 quadrupole couplings of various elements lay typically 10% from the measured ones, and within 25% four times in five, though small ones can be far off."}, "notes": ["The gradients are for atoms at rest. Vzz is the tensor's principal value of largest size. A coupling is the size of eQVzz/h, for the isotope's tabulated quadrupole moment Q (Stone, IAEA, INDC(NDS)-0833, 2021). A site's number counts its element's sites in the structure's order.", "The gradient at Pd is what is left of large parts that cancel. In our repeats of gradients over 0.3 × 10²¹ V/m² that passed our other checks, our DFT code's and VASP's sizes differed by over a quarter at 3 of 36 sites of Pd and 12 of 55 of Pt."], "caution": "Some of these results are doubtful; see the notes after them.", "values": {"sites": {"La": {"Vzz_1e21_V_per_m2": 11.2, "asymmetry": 0.55, "Vzz_axis": "along b", "isotope": "139La", "quadrupole_coupling_size_MHz": 55.9, "highest_NQR_line_MHz": 11.6}, "Pd": {"Vzz_1e21_V_per_m2": 2.62, "asymmetry": 0.72, "isotope": "105Pd", "quadrupole_coupling_size_MHz": 41.8, "highest_NQR_line_MHz": 11.6}, "Zn1": {"Vzz_1e21_V_per_m2": -6.83, "asymmetry": 0.06, "isotope": "67Zn", "quadrupole_coupling_size_MHz": 20.1, "highest_NQR_line_MHz": 6.04}, "Zn2": {"Vzz_1e21_V_per_m2": -3.46, "asymmetry": 0.25, "isotope": "67Zn", "quadrupole_coupling_size_MHz": 10.2, "highest_NQR_line_MHz": 3.03}}}, "structure": {"cell": {"a": 4.023, "b": 7.317, "c": 9.718}, "sites": [["La", "2a", 0, 0, 0], ["Pd", "4j", 0.5, 0, 0.2444], ["Zn", "2d", 0.5, 0, 0.5], ["Zn", "8l", 0, 0.1807, 0.3558]], "relaxed_in": "r²SCAN", "starting_structure": "a calculated one from the Alexandria database"}, "ground_state": {"method": "r²SCAN", "program": "our DFT code", "energy_above_hull_meV_per_atom": 72, "magnetic_order": "none"}, "notes_on_the_results": {"notes": ["At Pd, Zn1 and Zn2, a coarser mesh of k-points may change the gradient by up to a quarter, or by 0.04 × 10²¹ V/m² where it is small."]}, "run_times": {"this_property": ["Our DFT code, r²SCAN single point with electric field gradients, 2 runs (8 atoms): 16 s (1,536 k-points) and 25 s (2,880 k-points) on 16 vCPUs (AMD EPYC)."]}}